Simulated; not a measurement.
{"formula": "Sc3ZrC2S2", "space_group": "P3m1", "property": "plasma frequency and Fermi velocity", "method": {"name": "r²SCAN", "program": "The DFT code and BoltzTraP2 26.3.1", "known_error": "In our tests on 28 metals, its plasma frequencies missed the measured ones by 13% in the median and were mostly too high, most of all in the magnets Fe and FeSn, at 1.7 and 2.6 times the measured."}, "notes": ["BoltzTraP2 interpolated the bands from 558 irreducible k-points. The sums over the Fermi surface are at 300 K, without spin–orbit coupling. The plasma frequency is Drude's, unscreened. All electrons are taken to have one mean free path λ, which isn't calculated. Correlations that make electrons heavier are left out."], "values": {"plasma_frequency_eV": 3.08, "rms_fermi_velocity_1e5_m_per_s": 4.49, "resistivity_times_mean_free_path_1e-16_ohm_m2": 24.5, "lowest_plasma_frequency_eV": 0.84, "highest_plasma_frequency_eV": 3.72, "resistivity_times_mean_free_path_along_best_axis_1e-16_ohm_m2": 17.1, "resistivity_times_mean_free_path_along_worst_axis_1e-16_ohm_m2": 187}, "structure": {"cell": {"a": 3.441, "c": 11.989}, "sites": [["Sc", "1a", 0, 0, 0], ["Sc", "1a", 0, 0, 0.2911], ["Sc", "1b", "1/3", "2/3", 0.493], ["Zr", "1b", "1/3", "2/3", 0.7932], ["C", "1c", "2/3", "1/3", 0.3944], ["C", "1c", "2/3", "1/3", 0.893], ["S", "1a", 0, 0, 0.6448], ["S", "1b", "1/3", "2/3", 0.1442]], "relaxed_in": "r²SCAN", "starting_structure": "a calculated one from the Open Quantum Materials Database"}, "ground_state": {"method": "r²SCAN", "program": "dft", "energy_above_hull_meV_per_atom": 37, "magnetic_order": "none"}, "notes_on_the_results": {"notes": ["The plasma frequency is 3.72 eV in the ab plane and 0.84 along c, with a root mean square of 3.08. On their own k-mesh, these sums have 0.28 states per eV and atom at the Fermi level.", "The resistivity times λ is 17.1 × 10⁻¹⁶ Ω m² in the ab plane and 187 along c, with a harmonic mean of 24.5."]}, "run_times": {"this_property": ["r²SCAN single point with band energies (8 atoms, 450 k-points, bands at 88 k-points): 15 s on 4 vCPUs (AMD EPYC).", "r²SCAN single point with band energies, 4 runs (8 atoms, 450 k-points): from 9 s (bands at 182 k-points) to 15 s (bands at 558 k-points) on 16 vCPUs (AMD EPYC), summing to 52 s.", "BoltzTraP2, band interpolation and Boltzmann transport, 3 runs (8 atoms, 2 bands): from 3 s (88 irreducible k-points) to 4 s (558 irreducible k-points) on 4 vCPUs (AMD EPYC), summing to 10 s.", "Together these used 16 vCPU-minutes."]}}